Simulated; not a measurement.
{"property": "capture of carriers at a defect's level", "host": "wurtzite GaN", "formula": "GaN", "space_group": "P6_3mc", "defect": "Mn on a site of Ga next to an interstitial Li", "symbol": "Mn_Ga–Li_i", "level": "(+1/0)", "series": ["Capture at the levels of Mn_Ga–Li_i in wurtzite GaN", "Capture at the (+1/0) level of Mn_Ga in wurtzite GaN, alone and with a neighbouring defect", "Capture at the (+1/0) level of Li_i in wurtzite GaN, alone and with a neighbouring defect"], "method": "Every value is calculated by DFT, and not measured, in our plane-wave PAW DFT code. Each is under its method's name: the screened hybrid HSE06; DD-r²SCAN, which is r²SCAN with a share of 1/ε∞ = 0.184 of unscreened exact exchange; the middle-range hybrid HISS; or plain r²SCAN, whose gap is too narrow. The cell has 156 sites, on r²SCAN's lattice, with one mean-value k-point and smooth cutoffs centred on 480 eV (HSE06 and HISS) and 510 eV (DD-r²SCAN and r²SCAN). Each charge's start came from a search of many sites, shapes and spins in r²SCAN and HSE06, on an earlier build. HSE06 relaxed those starts. To find two states that a downhill path joins, one charge's structure is then given the other charge and relaxed. Each method relaxed both states at those spins, and followed each along the line through the minima, with closed shells kept unpolarised. Lower electronic states were searched for at both minima's structures, and not at the other points. The points take a looser SCF tolerance than the default, which moved a test's energy by under 0.2 meV. Where the carrier leaves its orbital on the defect, the difference of the two curves is extended as a straight line. Levels have Kumagai and Oba's correction (Phys. Rev. B 89, 195205), and count from that method's own band edges. The ions beyond the cell are added, as a second vibration that a point charge displaces, to the relaxation energies, Huang–Rhys factors, light, barriers and cross-sections. Cross-sections follow Alkauskas, Yan and Van de Walle (Phys. Rev. B 90, 075202), on each method's anharmonic curves. All take HSE06's electron–phonon coupling with the bands within 26 meV of the edge, uncorrected for the cell's charge, and a point charge's Sommerfeld factor at HSE06's harmonic mean mass. That analysis is by our own code. There is no spin–orbit coupling, dispersion term, vibrational entropy or narrowing of the gap by vibrations.", "lab_check": {"result": "This kind missed most of the marks that were set before it was compared with measurements. Only its levels passed. The figures are HSE06's, mostly for Si, Ge and GaN, and no gate oxide or silicon nitride was checked.", "levels": "Passed in HSE06 and DD-r²SCAN, and missed in the other two. 55 of 57 were found, and missed by 0.13 eV on average (10% of the gap), and by up to 0.67. DD-r²SCAN's missed by 0.13, HISS's by 0.18 and r²SCAN's by 0.28. Differences within a host missed by 0.14 eV, which is 90% of their mean size, though those over 0.2 eV had the right sign in 93% of pairs. The only three in oxides (Ga₂O₃ and ZnO) were all about 0.4 eV too shallow (34 to 71% of their depth). HSE06's gaps of GaN and AlN are 8% too narrow, and the other hybrids' 5 to 16% too wide. Oxides' gaps may be further off.", "relaxation_energies": "Missed. 20 were too large by 0.17 eV on average (53% of the measured mean), as an offset and not a factor, and the other hybrids' were larger still. In GaN about 0.07 eV of that comes from how the measured ones are defined. Changes within a host were good to 28%, and those over 0.1 eV had the right sign in 96% of pairs. Ten phonon energies were 37% too low, largely as they leave out the ions beyond the cell.", "light": "Missed. All 16 energies were too low, by 0.45 eV on average (17%; DD-r²SCAN's missed by 12% and HISS's by 11%) and by up to 1.3 in ZnO, though changes over 0.2 eV within a host all had the right sign. Ten widths in GaN were within 11% on average, but their order was unreliable.", "cross_sections": "Missed badly. 30 of 44 got a value. The 16 that release under three times their relaxation energy were off by a median factor of 10, and by up to 10⁵. The other 14 were off by a median factor of about 6,000, and by up to 10¹⁰ or more, nearly all too low, as were all 7 at attractive centres.", "barriers": "Missed. The cross-sections' own had a value for only 11, which missed by 0.02 eV on average, or as much as their size. Of the 16 classical barriers on the curves, 8 were under 0.1 eV, and the rest were 0.12 to 2.3 eV. So a high barrier or a small cross-section here doesn't show that the real capture is slow."}, "known_error": "A random sample, of 69 levels of 25 defects, was repeated in HSE06 in a cell about twice as large, at one k-point. In gaps over 2 eV the levels moved by 0.3% of the gap on average, the relaxation energies by 1.5% of their mean and the barriers by 5% of theirs. In narrower gaps those were 1.3%, 7% and 27%, the last mostly in a few cases. Cross-sections typically moved under twofold, but at worst by over 10⁵ (in Ge). By the later, fuller set of those repeats, about one in nine distances between the minima, and one in seven Huang–Rhys factors, moved by 10% or more. Searching 26 crossings in all coordinates changed their barriers by about 20% of their mean, and lowered 5 by over 0.1 eV. In a small cell, VASP's HSE06 repeated 172 sums of the two relaxation energies to 0.3% of their mean in the wider gaps, and to 0.5% in the narrower. In one more it ended in another electronic state, and was 55% higher. A barrier that rests on an extended curve is rough. Searching 61 defects again, with three times the random moves, found a lower state at 7 of their 183 stable charges (4%).", "definitions": "Q is the mass-weighted distance along the straight line from the higher charge's minimum (x = 0) to the lower's (x = 1). A charge's relaxation energy is its energy at the other's structure above its own minimum. Its phonon energy is from the cell's curvature along Q about that minimum, and its Huang–Rhys factor counts the phonons in its relaxation. A barrier on the curves is the least classical energy at which the two states meet, with the carrier at its band's edge. Tunnelling or a crossing off the line can make a real activation energy far lower, and a repulsive centre's field adds to it. Marcus's is (released − λ)²/4λ, for the mean relaxation energy λ, where the two are within twofold. A capture is inverted if it releases more than the final charge's relaxation energy. Light's energies are vertical ones, between the level and that band's edge. They're given where they lie in the gap and both charges keep the carrier on the defect, and don't show that it glows. A width is at half height, for a Gaussian. It takes one vibration along the line for all those in the cell, and so is narrower than they would give wherever soft and stiff ones both take part. A cross-section is for direct capture by many phonons alone, into one final structure, and is the coefficient over √(3kT/m), with the density-of-states mass. It leaves out capture through excited or hydrogen-like states, other vibrations, Auger capture and light, so a real one can be far larger. The carrier is taken to be in its band, though many oxides trap holes by themselves. A host's atom between the sites, with an empty site beside it, has sometimes just swung aside by about 1 Å, with its bonds whole. A small v is a vacancy.", "band_gap_eV": {"HSE06": 3.21, "DD-r²SCAN": 3.69, "HISS": 4.06, "r²SCAN": 2.36}, "level_above_valence_band_eV": {"HSE06": 1.11, "DD-r²SCAN": 1.25, "HISS": 1.16, "r²SCAN": 0.93}, "distance_between_the_minima_u½Å": {"HSE06": 1.52, "DD-r²SCAN": 1.5, "HISS": 1.39, "r²SCAN": 1.51}, "longest_move_of_an_atom_Å": {"HSE06": 0.13, "DD-r²SCAN": 0.13, "HISS": 0.13, "r²SCAN": 0.11}, "part_of_each_relaxation_energy_from_ions_beyond_the_cell_eV": 0.14, "states": [{"charge": 1, "net_spin_μB": 4, "structure_in_HSE06": "One Li lies between the sites, with 4 N at 1.93 to 2.51 Å, 5 Ga at 2.33 to 2.44 Å and 1 Mn at 2.34 Å. One Mn lies on a 4-fold site of Ga, with 4 N at 1.91 to 2.14 Å and 1 Li at 2.34 Å. Those two atoms are 2.34 Å apart.", "relaxation_energy_eV": {"HSE06": 0.65, "DD-r²SCAN": 0.64, "HISS": 0.71, "r²SCAN": 0.57}, "phonon_energy_meV": {"HSE06": 46, "DD-r²SCAN": 46, "HISS": 54, "r²SCAN": 42}, "Huang_Rhys_factor": {"HSE06": 13.0, "DD-r²SCAN": 12.0, "HISS": 12.0, "r²SCAN": 12.0}}, {"charge": 0, "net_spin_μB": 5, "structure_in_HSE06": "One Li lies between the sites, with 3 N at 1.94 to 1.99 Å, 1 Mn at 2.32 Å and 5 Ga at 2.34 to 2.44 Å. One Mn lies on a 4-fold site of Ga, with 4 N at 1.99 to 2.15 Å and 1 Li at 2.32 Å. Those two atoms are 2.32 Å apart.", "relaxation_energy_eV": {"HSE06": 0.74, "DD-r²SCAN": 0.74, "HISS": 0.83, "r²SCAN": 0.63}, "phonon_energy_meV": {"HSE06": 45, "DD-r²SCAN": 46, "HISS": 53, "r²SCAN": 42}, "Huang_Rhys_factor": {"HSE06": 15.0, "DD-r²SCAN": 15.0, "HISS": 15.0, "r²SCAN": 13.0}}], "electron_capture": {"reaction": "Mn_Ga–Li_i(+1) + e⁻ → Mn_Ga–Li_i(0)", "centre": "attractive", "energy_released_eV": {"HSE06": 2.1, "DD-r²SCAN": 2.44, "HISS": 2.9, "r²SCAN": 1.43}, "Marcus's_barrier_eV": {"HSE06": 0.71, "DD-r²SCAN": 1.12, "HISS": 1.48, "r²SCAN": 0.28}, "emitted_light_eV": {"HSE06": 1.37, "DD-r²SCAN": 1.7, "HISS": 2.07, "r²SCAN": 0.8}, "its_width_at_0_K_eV": {"HSE06": 0.48, "DD-r²SCAN": 0.49, "HISS": 0.55, "r²SCAN": 0.43}, "absorbed_light_that_frees_the_carrier_eV": {"HSE06": 2.76, "DD-r²SCAN": 3.08, "HISS": 3.6, "r²SCAN": 2.0}, "doubts_on_the_cross_section": "An attractive centre often captures much faster through its hydrogen-like states.", "direct_multiphonon_cross_section_at_300_K_cm²": {"HSE06": 8.2e-20, "DD-r²SCAN": 3.8e-22, "HISS": 1.7e-23, "r²SCAN": 6.4e-17}, "its_range_among_the_hybrids_in_decades": 3.7, "in_HSE06": {"coupling_eV_per_u½Å": 0.024, "coupling_taken_at": "Mn_Ga–Li_i(0)", "Sommerfeld_factor_at_300_K": 7.4, "coefficient_at_300_K_cm³_per_s": 2.1e-12, "cross_section_cm²": {"150 K": 3.7e-20, "450 K": 3.1e-19}, "its_activation_energy_near_300_K_eV": 0.07}}, "hole_capture": {"reaction": "Mn_Ga–Li_i(0) + h⁺ → Mn_Ga–Li_i(+1)", "centre": "neutral", "energy_released_eV": {"HSE06": 1.11, "DD-r²SCAN": 1.25, "HISS": 1.16, "r²SCAN": 0.93}, "barrier_rests_on_an_extended_curve_in": "HSE06, DD-r²SCAN, HISS and r²SCAN", "barrier_on_the_curves_eV": {"HISS": 0.09, "r²SCAN": 0.07}, "Marcus's_barrier_eV": {"HSE06": 0.06, "DD-r²SCAN": 0.11, "HISS": 0.05, "r²SCAN": 0.05}, "emitted_light_eV": {"HSE06": 0.46, "DD-r²SCAN": 0.61, "HISS": 0.46, "r²SCAN": 0.36}, "its_width_at_0_K_eV": {"DD-r²SCAN": 0.4}, "absorbed_light_that_frees_the_carrier_eV": {"HSE06": 1.85, "DD-r²SCAN": 1.99, "HISS": 1.99, "r²SCAN": 1.57}, "direct_multiphonon_cross_section_at_300_K_cm²": {"HSE06": 3.3e-15, "DD-r²SCAN": 6.6e-16, "HISS": 3.3e-15, "r²SCAN": 6.4e-15}, "its_range_among_the_hybrids_in_decades": 0.7, "in_HSE06": {"coupling_eV_per_u½Å": 0.056, "coupling_taken_at": "Mn_Ga–Li_i(+1)", "Sommerfeld_factor_at_300_K": 1.0, "coefficient_at_300_K_cm³_per_s": 3.3e-08, "cross_section_cm²": {"150 K": 3.3e-15, "450 K": 3.9e-15}, "its_activation_energy_near_300_K_eV": 0.01}}, "agreement_between_methods": {"the_level_lies": {"in the gap's lower half": "HSE06, DD-r²SCAN, HISS and r²SCAN"}, "the_lower_barrier_on_the_curves_is": {"the hole's": "HSE06, DD-r²SCAN, HISS and r²SCAN"}, "the_electron's_capture_is": {"inverted": "HSE06, DD-r²SCAN, HISS and r²SCAN"}, "the_hole's_capture_is": {"inverted": "HSE06, DD-r²SCAN, HISS and r²SCAN"}, "range_of_λ_among_the_hybrids_as_percent_of_its_mean": 11}, "atoms_in_HSE06": {"orbital_that_takes_the_carrier": "By Löwdin's projections at x = 0.5 and one k-point, which can make like atoms differ, it has 43% on Mn1 (mostly d), 16% on N2 (mostly p), 15% on N6 (mostly p) and 7% on N1 (mostly p), and 2% on the half of the atoms that is furthest from the defect.", "bonds_and_near_distances_that_change_most_Å_from_+1_to_0": ["N2–Mn1 1.923 → 2.087", "N6–Mn1 1.985 → 2.087", "N1–Mn1 1.906 → 1.992", "N2–Ga8 1.994 → 1.918", "Ga6–N2 1.994 → 1.933", "N1–Ga7 1.958 → 1.899"], "columns": "atom | place at x = 0, in Å from the defect's middle | move to x = 1, in Å | moments at x = 0 and 1, in μB | Bader charges likewise", "nearest_atoms": ["Mn1 | -0.84 0.45 -0.68 | 0.01 0.08 0.06 | 3.65 4.38 | 1.53 1.29", "Li1 | 0.84 -0.45 0.68 | 0.00 0.02 -0.02 | 0.02 0.03 | 0.85 0.85", "N1 | -2.37 1.47 -1.18 | -0.10 0.01 -0.04 | 0.05 0.08 | -1.68 -1.73", "N2 | -0.62 -1.41 -1.12 | -0.05 -0.07 -0.03 | 0.00 0.07 | -1.64 -1.73", "N3 | -0.69 0.41 1.45 | 0.03 0.01 0.08 | 0.07 0.06 | -1.74 -1.77", "N4 | 0.89 -2.27 1.43 | 0.00 0.00 0.00 | 0.00 0.00 | -1.74 -1.74", "N5 | 2.44 0.43 1.42 | 0.01 0.00 0.01 | 0.00 0.00 | -1.74 -1.74", "N6 | 0.88 1.33 -1.15 | 0.11 0.07 0.00 | 0.01 0.07 | -1.64 -1.73", "Ga1 | 2.56 0.48 -0.58 | 0.02 0.02 0.00 | 0.01 0.01 | 1.65 1.65", "Ga2 | 0.93 -2.43 -0.56 | -0.04 0.01 -0.02 | 0.02 0.01 | 1.66 1.65", "Ga3 | 0.87 1.43 2.14 | 0.02 0.00 0.02 | 0.01 0.01 | 1.66 1.66", "Ga4 | -0.77 -1.42 2.16 | 0.00 0.01 0.00 | 0.01 0.01 | 1.66 1.66", "Ga5 | 2.54 -1.42 2.14 | -0.01 0.00 -0.01 | 0.00 0.00 | 1.66 1.66", "Ga6 | -0.68 -1.39 -3.11 | -0.01 0.00 0.03 | 0.01 0.02 | 1.68 1.68", "Ga7 | -3.91 0.47 -0.49 | -0.01 -0.01 -0.02 | 0.01 0.02 | 1.68 1.69", "Ga8 | -2.29 -2.30 -0.49 | 0.01 0.00 -0.02 | 0.01 0.02 | 1.68 1.69"]}, "curves_in_HSE06": {"columns": "x | Q in u½Å | the cell's energy in eV above its own minimum, of Mn_Ga–Li_i(+1) | of Mn_Ga–Li_i(0). Brackets mark a point that the curve leaves out, as one charge's electrons are changing their state there or before it, and a dash one that wasn't obtained.", "points": ["-1.89 | -2.87 | 2.619 | (5.152)", "-1.43 | -2.17 | 1.419 | 3.712", "-0.97 | -1.47 | 0.620 | 2.403", "-0.50 | -0.76 | 0.156 | 1.368", "0.00 | 0.00 | 0.000 | 0.595", "0.25 | 0.38 | 0.036 | 0.331", "0.50 | 0.76 | 0.138 | 0.145", "0.75 | 1.14 | 0.299 | 0.036", "1.00 | 1.52 | 0.509 | 0.000", "1.49 | 2.26 | (1.013) | 0.135", "2.04 | 3.10 | – | 0.590", "2.62 | 3.97 | – | 1.390", "3.24 | 4.91 | – | 2.589"]}, "host_crystal": {"primitive_cell_Å": ["3.1839 0.0000 0.0000", "-1.5920 2.7574 0.0000", "0.0000 0.0000 5.1846"], "supercell_matrix": [[3, -1, 1], [-2, -3, 2], [1, -2, -2]], "nearest_image_Å": 12.6, "means_over_directions_in_r²SCAN": {"optical_permittivity": 5.43, "static_permittivity": 9.95, "mean_longitudinal_optical_phonon_meV": 91}, "masses_of_one_band_and_valley_in_HSE06": {"electron": {"density_of_states": 0.2, "harmonic_mean": 0.2}, "hole": {"density_of_states": 1.4, "harmonic_mean": 0.51}}}, "run_times": ["HSE06 relaxation and search for lower electronic states in our DFT code, 3 runs (157 atoms): 30 to 51 s each on one H100.", "HSE06 in our DFT code: both charges' relaxations, the points of both curves, and the searches for lower electronic states (157 atoms): 247 s on one H100.", "HSE06 relaxation of the perfect supercell, and band edges in the primitive cell, in our DFT code (156 atoms): 19 s on one H200.", "HSE06 electron–phonon couplings with the band edges in our DFT code (157 atoms): 159 s on one H100.", "DD-r²SCAN in our DFT code: both charges' relaxations, the points of both curves, and the searches for lower electronic states (157 atoms): 296 s on one H100.", "DD-r²SCAN relaxation of the perfect supercell, and band edges in the primitive cell, in our DFT code (156 atoms): 17 s on one H200.", "HISS in our DFT code: both charges' relaxations, the points of both curves, and the searches for lower electronic states (157 atoms): 421 s on one H100.", "HISS relaxation of the perfect supercell, and band edges in the primitive cell, in our DFT code (156 atoms): 28 s on one H200.", "r²SCAN in our DFT code: both charges' relaxations, the points of both curves, and the searches for lower electronic states (157 atoms): 1,235 s on 32 vCPUs (AMD EPYC 9755).", "r²SCAN relaxation of the perfect supercell, and band edges in the primitive cell, in our DFT code (156 atoms): 12 s on one H200."]}